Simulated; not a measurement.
{"material": "amorphous Si₅₀P₂₆B₂₄ oxide", "nominal_atomic_percent": {"B": 7.97, "O": 66.78, "P": 8.64, "Si": 16.61}, "how_its_cells_were_made": "The learned potential PET-MAD-S 1.6 cooled 6 melts of about 97 atoms (starting temperature 4300 to 4500 K) at 120 K/ps, with its pressure corrected to DFT's, to 45% of their starting temperature, and then to 300 K in a few ps. VASP, in r²SCAN+rVV10 without spin, then relaxed each glass's atoms and volume at 0 K. Springs kept the hot anions from pairing. So fast a quench leaves more disorder than a real glass has, and the composition may really crystallise or unmix.", "cell": "Number 4 of 6. One cell's values scatter about the glass's.", "atoms_in_the_cell": {"B": 8, "O": 64, "P": 8, "Si": 16}, "structure": {"method": "A learned potential's quench, last relaxed in r²SCAN+rVV10 by our DFT code.", "cubic_cell_side_angstrom": 10.94, "positions_angstrom": {"B": [[4.64, 2.02, 4.32], [5.84, 8.02, 2.09], [4.27, 8.7, 6.87], [0.9, 6.37, 2.17], [0.4, 0.18, 3.98], [1.19, 2.75, 7.32], [9.67, 6.12, 1.4], [5.01, 3.99, 0.56]], "O": [[9.22, 4.87, 1.7], [9.9, 9.05, 6.84], [6.27, 3.88, 0.02], [2.42, 1.07, 1.47], [5.74, 2.61, 3.82], [1.32, 5.64, 3.34], [5.39, 7.59, 0.88], [9.65, 8.56, 9.21], [8.09, 10.74, 2.64], [6.31, 5.57, 7.54], [10.84, 0.97, 10.63], [1.15, 5.64, 0.92], [1.83, 3.68, 4.7], [4.37, 2.87, 1.01], [10.55, 10.67, 5.0], [2.52, 6.39, 7.83], [4.6, 1.55, 5.59], [3.79, 4.92, 3.73], [1.8, 7.57, 2.09], [3.68, 9.41, 7.89], [9.77, 2.31, 1.81], [4.11, 9.07, 5.57], [5.93, 10.38, 4.21], [3.41, 10.16, 3.34], [0.9, 10.39, 2.96], [2.38, 2.12, 6.86], [7.06, 10.17, 0.18], [7.98, 3.57, 3.5], [7.01, 3.57, 5.98], [9.35, 6.69, 0.17], [0.1, 10.44, 8.45], [2.33, 4.49, 9.68], [10.29, 8.15, 4.53], [10.5, 6.79, 2.22], [4.37, 5.2, 0.62], [3.0, 7.41, 10.77], [3.58, 1.9, 3.51], [0.66, 8.24, 10.83], [9.35, 9.24, 0.84], [2.47, 9.59, 0.92], [7.07, 7.73, 8.66], [4.67, 3.51, 7.31], [8.29, 9.68, 5.07], [6.98, 3.2, 8.55], [0.42, 5.7, 9.22], [0.01, 3.55, 10.79], [2.17, 3.59, 2.25], [10.43, 3.66, 3.94], [0.12, 2.61, 6.17], [4.78, 10.29, 10.06], [8.5, 10.68, 8.29], [5.06, 7.6, 7.1], [7.16, 8.38, 2.16], [1.33, 4.2, 7.38], [8.55, 2.45, 10.49], [0.76, 1.53, 3.98], [5.16, 0.25, 1.45], [7.77, 1.28, 4.8], [0.64, 2.14, 8.47], [4.96, 6.52, 9.38], [5.02, 8.13, 3.17], [6.17, 1.36, 10.29], [2.3, 0.21, 9.45], [4.41, 1.02, 8.1]], "P": [[5.75, 0.08, 0.11], [0.51, 2.85, 4.75], [1.74, 5.29, 8.38], [5.94, 6.93, 8.21], [1.96, 8.16, 0.7], [9.64, 9.79, 8.23], [2.4, 4.58, 3.47], [9.79, 9.28, 5.28]], "Si": [[7.93, 9.63, 1.47], [4.63, 9.42, 4.09], [9.35, 3.61, 2.69], [4.47, 6.66, 10.9], [7.03, 2.73, 10.08], [10.02, 2.29, 0.19], [6.23, 3.96, 7.34], [9.95, 8.15, 10.74], [7.49, 10.77, 4.16], [7.14, 2.77, 4.59], [0.77, 0.76, 9.25], [2.35, 10.58, 2.23], [3.96, 2.08, 6.98], [3.23, 2.36, 2.01], [3.74, 10.7, 8.85], [0.93, 4.82, 10.54]]}}, "density": {"method": "The volume that VASP's r²SCAN+rVV10 gave after the learned potential's quench.", "known_error": "It was 4% from the measured density (root mean square) in 45 oxide glasses and dense films.", "g_per_cm3": 2.29}, "thermal_conductivity": {"method": "Calculated by the harmonic theory of Allen and Feldman, in r²SCAN+rVV10 without spin, by our plane-wave PAW DFT code. That relaxed the cell's atoms again at its volume, to 0.003 eV/Å, and found its force constants by perturbation theory, at 500 eV and Γ. They were interpolated to 4×4×4 wavevectors, with the long-ranged forces of the Born charges. A mode's diffusivity sums its couplings to the others by the heat flux, and we gave that sum's delta function a Gaussian's standard deviation of 1.7 meV, which is four spacings of the lower half of the modes. The modes have Bose–Einstein statistics, and the structure is frozen at every temperature. Anharmonicity, the long free paths of sound waves, any electrons' heat and a film's interfaces are left out.", "known_error": "It usually reads low, and it failed its check on films. For about 55 bulk oxide glasses at room temperature, it gave a median 0.8 of the measured value, and 0.65 to 1.1 for eight in ten. About a quarter of those were measured as diffusivities, which we multiplied by our own heat capacities. For 19 oxide and nitride films the median was 0.8 too, but that range was 0.5 to 1.6, and it predicted the changes between one laboratory's films no better than assuming none. In–Zn and In–Ga–Zn oxides read 0.45 to 0.75, and no oxide of Hf or Zr could be checked. Other temperatures are nearly unchecked, and the cold values can be much lower still, as Si₃N₄'s was at 100 K.", "at_300_k_w_per_m_k": 0.773, "along_x_y_and_z_at_300_k_w_per_m_k": [0.742, 0.694, 0.883], "by_temperature_w_per_m_k": {"100 K": 0.375, "150 K": 0.524, "200 K": 0.632, "250 K": 0.712, "300 K": 0.773, "400 K": 0.86, "500 K": 0.917, "600 K": 0.955}}, "dielectric_response": {"method": "Perturbation theory in r²SCAN+rVV10 by our DFT code, on a shifted 2×2×2 mesh, with the ions' part from the harmonic modes at Γ. One soft mode can dominate that part in a cell.", "known_error": "These weren't themselves checked against measurements. In 356 oxide cells both constants were a median 2% above those of a method in VASP, whose static constant erred by about 25% against measured oxides. That one was 1.6 to 1.8 times too high for five of nine films with much La or Zr, and only 0.4 to 0.6 of the four highest measured constants, those of Nb₂O₅, SrTa₂O₆, LaLuO₃ and a bismuth borate.", "electronic_dielectric_constant": 2.23, "static_dielectric_constant": 4.15, "mean_born_charges_e": {"B": 2.38, "O": -1.57, "P": 3.46, "Si": 3.35}}, "run_times": ["r²SCAN+rVV10 relaxation, perturbation theory with a field and Allen–Feldman sums in our DFT code (96 atoms): 411 s on 16 vCPUs (AMD EPYC)."]}